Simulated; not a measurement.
{"material": "amorphous Mo₅₂Ta₂₆Ti₂₂", "nominal_atomic_percent": {"Mo": 52.0, "Ta": 26.0, "Ti": 22.0}, "how_its_cells_were_made": "The learned potential PET-MAD-S 1.6 cooled 6 melts of about 100 atoms (starting temperature 2300 to 2600 K) at 18 to 190 K/ps, with its pressure corrected to DFT's, to 45% of their starting temperature, and then to 300 K in a few ps. VASP, in r²SCAN at one k-point, without spin, then relaxed each glass's atoms and volume at 0 K. So fast a quench leaves more disorder than a real glass has, and the composition may really crystallise or unmix.", "cell": "Number 2 of 3. One cell's values scatter about the glass's.", "atoms_in_the_cell": {"Mo": 52, "Ta": 26, "Ti": 22}, "structure": {"method": "A learned potential's quench, relaxed in r²SCAN by VASP.", "cubic_cell_side_angstrom": 11.911, "positions_angstrom": {"Mo": [[8.7, 7.49, 9.07], [10.99, 9.94, 4.87], [4.68, 11.62, 5.31], [2.88, 7.05, 4.97], [2.06, 0.49, 9.88], [3.0, 1.53, 4.76], [2.98, 2.03, 0.32], [0.22, 11.59, 7.45], [11.69, 1.98, 9.51], [7.18, 7.87, 1.63], [1.79, 9.28, 11.17], [3.31, 0.0, 7.48], [3.4, 4.49, 8.61], [9.24, 11.39, 6.14], [5.77, 6.19, 9.39], [5.11, 10.38, 8.22], [6.55, 9.94, 5.92], [6.45, 0.64, 7.3], [7.86, 10.16, 8.23], [9.39, 7.7, 11.59], [6.22, 3.71, 8.19], [1.73, 5.53, 3.1], [10.67, 6.43, 7.73], [0.68, 8.46, 6.49], [9.29, 1.98, 4.26], [0.32, 4.23, 7.7], [6.21, 7.98, 7.68], [0.77, 7.85, 3.59], [6.85, 11.53, 10.25], [0.1, 7.01, 0.75], [2.61, 11.21, 0.69], [1.41, 0.47, 2.69], [8.14, 10.14, 0.95], [11.16, 5.31, 10.23], [4.61, 2.6, 6.5], [9.48, 3.63, 8.34], [10.41, 7.32, 5.15], [7.55, 3.15, 0.38], [7.33, 2.14, 9.9], [1.87, 9.77, 8.37], [6.73, 4.48, 5.11], [11.71, 0.56, 4.68], [7.91, 2.44, 6.55], [4.4, 7.45, 2.71], [9.31, 9.89, 10.33], [0.15, 3.13, 4.74], [8.26, 3.73, 2.86], [5.84, 9.78, 3.4], [5.21, 2.95, 1.77], [8.38, 9.29, 3.84], [7.01, 6.13, 11.62], [8.49, 6.27, 3.75]], "Ta": [[5.14, 10.02, 0.93], [4.65, 5.81, 6.77], [4.3, 4.59, 3.94], [4.41, 1.75, 9.25], [3.82, 8.89, 6.38], [6.2, 5.42, 2.14], [7.53, 0.98, 1.89], [1.87, 2.98, 2.62], [11.81, 8.03, 9.79], [10.14, 8.1, 2.33], [10.0, 11.42, 2.68], [9.77, 4.47, 5.63], [1.7, 1.98, 7.32], [7.75, 5.77, 7.12], [1.87, 6.57, 7.79], [6.11, 7.26, 4.72], [9.45, 5.39, 0.86], [0.31, 1.23, 0.21], [3.25, 5.02, 1.04], [6.08, 2.16, 4.25], [0.39, 4.21, 0.5], [6.61, 8.85, 10.57], [10.75, 1.94, 6.81], [11.69, 11.08, 10.05], [9.42, 0.39, 11.74], [2.45, 4.23, 5.83]], "Ti": [[8.59, 8.36, 6.31], [2.02, 6.19, 10.72], [0.67, 10.04, 2.56], [4.02, 10.73, 10.38], [3.77, 8.06, 9.29], [10.55, 2.36, 2.03], [1.95, 3.35, 10.17], [3.32, 9.96, 3.39], [1.77, 10.76, 5.37], [5.37, 0.97, 11.83], [2.45, 8.02, 1.35], [0.39, 5.79, 5.46], [9.35, 0.52, 8.76], [5.11, 3.97, 10.96], [10.99, 5.2, 3.04], [9.94, 3.0, 11.12], [4.65, 7.23, 11.87], [7.44, 11.83, 4.29], [8.27, 4.89, 10.0], [10.5, 9.6, 7.81], [11.19, 9.86, 0.37], [4.45, 0.5, 2.51]]}}, "density": {"method": "The volume that VASP's r²SCAN gave after the learned potential's quench.", "known_error": "Against 31 measured amorphous metals it was 3% high on average, and its root-mean-square error in a change was 9%.", "g_per_cm3": 10.6}, "resistivity": {"method": "Calculated by the Kubo–Greenwood formula, in r²SCAN without spin, by our plane-wave PAW DFT code, at 500 eV on a shifted 3×3×3 mesh. The formula's delta function is broadened to a half-width of 0.1 eV at 1/e of its height. The conductivity is averaged over the axes. The structure is VASP's relaxed one, with no thermal motion, so the temperature enters only by the Fermi function. Spin–orbit coupling, localisation beyond the cell, and a real sample's impurities, voids and surfaces are left out.", "known_error": "It narrowly missed our bar on 93 measured amorphous metals with under 40% of Mn, Fe and Co. It was about 10% low on average, and the root-mean-square error of the logarithm was 26% (32% among films), against 53% for one constant. By a split made afterwards, the 71 that are based on transition metals give 21% against 28%, with 83% of clearly different pairs in the right order, where our bar is 85%. All ten that measure over 300 µΩ cm came out at 0.4 to 0.7 of that. Only one of the 93 held nitrogen, and none was a boride or phosphide of an early transition metal.", "cautions": ["Some of these results are doubtful; see the notes after them."], "at_300_k_microohm_cm": 127.0, "at_other_broadenings_microohm_cm": {"0.05 eV": 135.0, "0.2 eV": 121.0, "0.4 eV": 117.0}, "notes_on_the_results": {"cautions": ["In this cell, Bragg reflections are stronger than in most of our glasses, and such partial order can lower the resistivity.", "In this cell, the program found no broadening at which the conductivity is level at 300 K.", "Among the checked alloys that were calculated at 100 to 200 µΩ cm, one constant did as well as this method (22%), so a small difference from another such alloy may not be real."]}}, "density_of_states": {"method": "Our sums over the same levels, in r²SCAN without spin, by our plane-wave PAW DFT code, each broadened by exp(−x²/s²) with s = 0.15 eV, and counting both spins.", "known_error": "It wasn't checked against measurements. A measured Sommerfeld coefficient is larger than the bare one, by the electrons' coupling to vibrations and spins.", "at_the_fermi_level_per_ev_and_atom": 0.91}, "run_times": ["r²SCAN ground state and Kubo–Greenwood sums in our DFT code (100 atoms): 365 s on 16 vCPUs (AMD EPYC)."]}